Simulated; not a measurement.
{"formula": "Ga3AlP4", "space_group": "I-42m", "property": "point defect", "of": {"defect": "Si on Al's site"}, "method": {"name": "HSE06 supercell at one k-point, with the atoms held where r²SCAN left them after a search in PBEsol, and corrected for its size", "program": "VASP 6.6.1, with our DFT code for the band gap and the permittivities, and pydefect 0.10.1 for the correction", "known_error": "Twenty donors' levels were 0.13 eV from measured ones on average, but the eight deeper than 0.1 eV were 0.3 off and the worst 1.2."}, "notes": ["Only the nearest neighbours are listed, so longer bonds may be left out.", "A shallow level's depth isn't the hybrid's own, since the model takes its mass and permittivity from the study in r²SCAN.", "The remaining notes are on the crystal's structure and ground state.", "The gap in r²SCAN is typically 20 to 30% too narrow, by our tests."], "values": {"host_band_gap_eV": 2.29, "stable_charges": [1, 0], "transition_levels": [{"charges": "+1/0", "above_valence_band_eV": 2.24, "below_conduction_band_eV": 0.04, "kind": "shallow donor"}]}, "structure": {"cell": {"a": 5.459, "c": 10.918}, "sites": [["Ga", "2a", 0, 0, 0], ["Ga", "4d", 0, 0.5, 0.25], ["Al", "2b", 0, 0, 0.5], ["P", "8i", 0.2503, 0.2503, 0.375]], "relaxed_in": "r²SCAN", "starting_structure": "a calculated one from the Alexandria database"}, "ground_state": {"method": "r²SCAN", "program": "our DFT code", "energy_above_hull_meV_per_atom": 3, "magnetic_order": "none"}, "notes_on_the_results": {"notes": ["Charges from +1 to −3 were calculated, in a supercell of 48 atoms whose images lie 10.2 Å apart. There, at one mean-value k-point, away from Γ, VASP relaxed 17 defect structures with PBEsol, and then, with r²SCAN, the best at each charge that the defect held. A relaxation stops, often at its first step in the second functional, once it is predicted to gain under 4 meV more in the first or 8 meV in the second, and that gain is counted. One that runs out of steps may have up to 50 meV left. The size correction (after Kumagai and Oba) uses a static permittivity of 10.9.", "VASP then ran HSE06 on three of the defect's structures and on the perfect cell, with the atoms held. Those are the states that were stable in r²SCAN or might become so, and the hybrid hasn't tested any other charge. The valence-band top is the perfect cell's highest level, moved by r²SCAN's step from its k-point to the true top, and the gap of 2.3 eV is HSE06's by our DFT code.", "As the Fermi level rises through the gap, the defect's charge goes from +1 to 0. (+1/0) is shallow: no deeper state of its electron was found, and a hydrogen-like model with a calculated band mass of 0.39 free-electron masses binds it by roughly 0.044 eV. No negative state was found to be stable in the gap (though the crossing (+1/−1) lies only 0.20 eV inside the conduction band).", "Counting from the valence-band top, the study from r²SCAN's energies, in the same gap, has (+1/0) shallow, about 0.044 eV from the conduction-band bottom by a hydrogen-like model.", "At a charge of +1, it has 4 P at 2.29 Å, where Al had 4 P at 2.37 Å."]}, "run_times": {"this_property": ["Our DFT code, r²SCAN single point (8 atoms, 75 k-points): 3 s on 4 vCPUs (AMD EPYC 9R45).", "Our DFT code, HSE06 single point with band energies (8 atoms, 75 k-points, bands at 3 k-points): 34 s on 16 vCPUs (AMD EPYC).", "Our DFT code, r²SCAN single point with band energies (8 atoms, 147 k-points, bands at 4 k-points): 13 s on 4 vCPUs (Intel Xeon Platinum 8259CL).", "Our DFT code, r²SCAN DFPT Γ-point phonons, permittivity and Born charges with their ground state (8 atoms, 5×5×5 k-mesh, further k-points of its own for the field's response): 97 s on 4 vCPUs (Intel Xeon Platinum 8259CL).", "pydefect, finite-size charge corrections, 20 runs: 2 s each on 4 vCPUs (AMD EPYC), summing to 40 s.", "Its runs, timed or not, include those on the perfect crystal, and the semilocal search for the defect's structures."]}}